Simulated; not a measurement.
{"formula": "CaIn2", "space_group": "P6_3/mmc", "property": "surface energy and work function", "of": {"face": "(1 0 -1 0)", "terminations": ["Ca, with In at 1.41 Å beneath it as cut", "In, with In at 1.41 Å beneath it as cut"]}, "method": {"name": "r²SCAN on a slab", "program": "dft", "known_error": "In our r²SCAN tests, work functions were 0.2 eV too low on average and up to 0.7 (37 faces of 16 crystals), and five elements' mean surface energies within 21% of measurement; compounds' are untested."}, "notes": ["The surface stress is rough: in our test on one face of a metal, it went from 0.8 to 1.9 N/m with the mesh and the thickness.", "The cut breaks 31.4 Ca–In (3.23 to 3.67 Å) and 5.2 In–In (2.93 Å) bonds per nm², for the two new faces together.", "The slab's two sides differ, so its energy and stress are their means, and any pair of numbers is in the order of the terminations.", "The slab is bare and stoichiometric. A learned potential (PET-OMat) chose its cut and starting positions, from which r²SCAN relaxed it, with its middle held. A reconstruction may have been missed, and no other thickness was tried."], "caution": "The crystal's structure or ground state is in some doubt; see the notes after the results.", "values": {"mean_surface_energy_J_per_m2": 0.99, "work_function_eV": [2.39, 4.14], "mean_tensile_surface_stress_averaged_over_directions_N_per_m": 0.3, "outer_atoms_move_out_from_slab_middle_A": [{"Ca": {"least": -0.35, "greatest": -0.19}}, {"In": -0.08}]}, "structure": {"cell": {"a": 4.899, "c": 7.804}, "sites": [["Ca", "2b", 0, 0, 0.25], ["In", "4f", "1/3", "2/3", 0.0498]], "relaxed_in": "r²SCAN", "starting_structure": "a calculated one from the Materials Project", "slab": {"atoms": 24, "thickness_A": 17.0, "surface_cell": {"a": 4.9, "b": 7.8, "gamma": 90.0}}}, "ground_state": {"method": "r²SCAN", "program": "dft", "energy_above_hull_meV_per_atom": 0, "magnetic_order": "none"}, "notes_on_the_results": {"notes": ["Another cut of this face gives 0.9 J/m².", "The remaining notes are on the crystal's structure and ground state.", "Learned potentials relaxed some other structures of this formula and put them higher, and DFT didn't calculate them, so one may still be lower."]}, "run_times": {"this_property": ["The learned potential PET-OMat, first guess at the structure, which DFT may not use (6 atoms): 8 s on 4 vCPUs (AMD EPYC).", "The learned potential PET-OMat, screening and relaxations of candidate slabs, 3 runs (at most 112 atoms): from 26 s (1 face) to 2.5 min (12 faces) on 16 vCPUs (AMD EPYC), summing to 3.8 min.", "r²SCAN relaxation in a fixed cell, 5 runs (cell with vacuum): from 14 s (12 atoms, 64 k-points, 5 steps) to 65 s (30 atoms, 32 k-points, 5 steps) on 16 vCPUs (AMD EPYC), summing to 3.5 min.", "r²SCAN single point, 5 runs: from 20 s (12 atoms, 756 k-points) to 61 s (24 atoms, 84 k-points, cell with vacuum) on 16 vCPUs (AMD EPYC), summing to 3.1 min.", "r²SCAN single point, 4 runs: from 15 s (6 atoms, 1,296 k-points) to 71 s (6 atoms, 1,380 k-points) on 4 vCPUs (AMD EPYC), summing to 3.0 min.", "Together these used 3.0 vCPU-hours.", "These runs were for 5 cuts of its faces together."]}}